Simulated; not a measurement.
{"material": "amorphous SiO₂/largely crystalline HfO₂ with an oxide layer of 50% B and 50% Pa, at 3.6×10¹⁴ cations/cm²", "family": "thinner and thicker dipole layers between amorphous silica and largely crystalline hafnia", "design": {"dopant": "Pa", "codopant": "B", "share": 50, "cations": 4}, "added_cations_1e14_per_cm2": {"B": 1.81, "Pa": 1.81}, "method": "Learned potentials made this structure. NEP89 quenched the two films, and PET-MAD relaxed them, and then, with every mass set to 25 u, melted the middle of the stack at 5000 K, held it at 3200 K for 4.5 ps, cooled it to 1400 K in 9 ps and then to 100 K, and relaxed it. r²SCAN at 500 eV (PAW, Γ point, dipole correction) then relaxed it for up to 12 steps, towards 0.12 eV/Å. Atoms tagged 0 stayed where the potentials put them, and those tagged 2 moved as one body. The undoped stacks' and crystalline oxides' values were calculated beforehand in the DFT code, with the same PAW files. A threshold shift is the vacuum step of a blank, which is the same stack with a layer of HfO₂, less this stack's. The blank's layer has as many cations as this one. What HSE06 adds to the blank is taken from a blank with eight. No cell was tested for whether bonds still join the silica to the hafnia.", "check_against_measurements": "At this dose the method failed its check. With La, Al and Y, mean shifts from the blank were 0.165 V off, where predicting no shift gives 0.166, though the three came out in the measured order. From the stack with no layer, which wasn't the check's zero, they were 0.05 V off. The measured values were interpolated or scaled from other doses, and the other elements and quantities are unchecked at this one. No measured shift was compared for B. No measured shift was compared for Pa.", "limits": "There is no silicon channel, gate metal or fixed charge, and the layer was put at the interface by hand. The potentials have no explicit long-range electrostatics. PET-MAD's energies favour large dipoles more than r²SCAN's do, so it probably exaggerates differences between layers. The slab's free faces can set its gap. The melt's height is fixed by an assumed volume for each oxide, which the added thickness mostly repeats.", "note": "This is one small glass. Its step scatters from glass to glass by 0.6 to 1.2 V, depending on the layer, so only the mean of many is a prediction. A state's shares are as the DFT code divides it among the atoms, and another division would give other shares.", "zero_of_the_shifts": "The blank only adds HfO₂ to HfO₂, which should shift nothing, yet its vacuum step lies 0.21 ± 0.05 V from that of the stack with no layer, for an unknown cause. So the zero of these shifts is unsure by about that much, and those from the blank were mostly more negative than the measured ones.", "threshold_shift_of_all_cells_V": {"mean": -0.231, "standard_error": 0.065, "cells": 126, "mean_from_the_stack_with_no_layer": -0.014}, "r2SCAN": {"vacuum_step_hafnia_less_silica_eV": 0.472, "slab_gap_eV": 1.704, "highest_filled_state_shares": {"Si": 0.0, "O": 0.95, "Hf": 0.05, "Pa": 0.0, "B": 0.0}, "lowest_empty_state_shares": {"Si": 0.0, "O": 0.08, "Hf": 0.0, "Pa": 0.91, "B": 0.0}, "threshold_shift_V": -1.732, "largest_force_left_eV_per_angstrom": 0.107, "dopants": {"B": {"effective_coordination_number": 2.95, "oxygen_bond_angstrom": 1.365, "share_of_its_oxygens_on_Si": 0.4, "share_of_its_oxygens_on_Hf": 0.4}, "Pa": {"effective_coordination_number": 4.7, "oxygen_bond_angstrom": 2.146, "share_of_its_oxygens_on_Si": 0.33, "share_of_its_oxygens_on_Hf": 0.83}}, "Si_O_Si_bridges": 43, "oxygens_on_one_Si": 10, "O_O_bonds": 0}, "structure_from_the_learned_potentials": {"cell_angstrom": [10.5, 10.5, 28.0], "elements": "Si O Si O O O O O O Si O O O O Si Si O Si O Si O O O O Si O Si Si O O Si O O Si Si Si O O O Si O Si O O O Si Si Si Si O O O O O O O O O O O Si Si O O Si O O Si O O O O O O O Hf Hf O O Hf O O O Hf O O Hf O Hf O O Hf O Hf O O Hf Hf O O Hf O O Hf O O O O Hf Hf Hf O O O O O Hf O Hf O O O O O O O O Hf Hf O O O Hf Hf Hf O O O O O O Hf Hf O O Pa O B Pa O O O B O O O", "tags": "000101000011010100011110011110011111011001010010000110010001110111100011112121111121212121212111112212112121222211122122222112111221221212221222111111111111", "positions_angstrom": [[9.522, 5.212, 6.48], [1.116, 10.161, 7.691], [8.882, 2.516, 6.474], [4.5, 0.201, 11.66], [2.77, 6.05, 5.648], [8.132, 3.159, 12.467], [8.828, 3.955, 5.697], [6.67, 3.954, 9.046], [2.35, 8.626, 5.766], [1.227, 9.735, 6.101], [0.316, 5.342, 11.868], [7.057, 7.258, 12.312], [7.623, 1.512, 6.206], [4.417, 8.02, 10.351], [9.323, 7.994, 6.42], [3.41, 4.485, 9.185], [2.025, 3.406, 5.386], [4.542, 7.228, 8.931], [2.175, 1.933, 7.436], [2.917, 0.139, 11.406], [8.678, 1.405, 10.502], [0.189, 1.429, 9.063], [2.131, 1.093, 12.414], [5.944, 7.46, 8.112], [6.15, 8.318, 6.732], [2.543, 9.086, 11.746], [7.87, 8.547, 11.752], [9.91, 8.064, 9.528], [2.618, 0.535, 9.829], [8.635, 5.38, 7.848], [1.447, 2.0, 5.979], [4.202, 7.337, 13.134], [6.156, 1.982, 10.901], [5.897, 2.065, 14.647], [9.17, 2.737, 11.3], [1.377, 2.441, 12.922], [1.71, 0.561, 5.258], [4.2, 3.133, 9.59], [5.205, 1.192, 15.833], [3.375, 7.465, 6.216], [9.518, 6.581, 5.638], [6.029, 0.66, 11.854], [7.717, 8.217, 6.312], [4.443, 5.693, 9.422], [3.365, 7.484, 7.842], [2.111, 4.739, 6.362], [1.346, 5.908, 10.774], [8.258, 4.146, 8.823], [6.875, 0.624, 7.373], [3.033, 4.495, 7.657], [9.944, 7.774, 7.926], [6.293, 1.123, 13.386], [2.425, 3.68, 12.794], [5.924, 9.937, 6.825], [8.842, 2.826, 8.071], [10.026, 9.646, 9.833], [4.935, 7.755, 5.761], [0.576, 4.932, 6.86], [10.242, 9.147, 5.732], [0.673, 7.148, 10.004], [9.334, 0.516, 9.301], [5.748, 2.649, 9.494], [5.98, 1.523, 8.365], [8.573, 7.756, 10.437], [3.538, 7.81, 11.731], [8.959, 4.102, 10.298], [7.14, 5.358, 14.441], [1.67, 0.915, 8.588], [10.326, 1.927, 6.102], [8.086, 10.448, 8.218], [0.152, 2.602, 11.858], [1.966, 4.685, 9.921], [5.022, 3.379, 14.186], [4.014, 5.466, 15.001], [1.423, 4.739, 22.737], [1.71, 7.444, 17.648], [8.429, 6.184, 21.207], [9.576, 5.278, 13.797], [10.303, 6.4, 17.155], [10.33, 4.889, 18.461], [1.272, 3.45, 17.961], [0.74, 9.03, 18.042], [6.672, 2.348, 20.731], [9.463, 9.819, 18.127], [1.417, 2.295, 22.675], [8.534, 5.61, 19.177], [3.172, 3.591, 22.314], [1.423, 5.986, 19.052], [6.673, 3.598, 22.318], [5.576, 7.119, 16.151], [4.926, 9.989, 22.734], [5.755, 4.744, 15.816], [10.17, 7.591, 20.716], [6.175, 7.924, 17.863], [8.207, 0.584, 19.064], [5.788, 9.875, 17.547], [8.98, 5.797, 15.741], [3.882, 10.386, 16.717], [6.676, 10.318, 20.921], [8.429, 9.996, 22.732], [2.76, 2.248, 18.646], [3.176, 5.062, 20.922], [1.495, 0.98, 19.162], [6.749, 4.772, 18.771], [10.173, 10.317, 20.91], [2.452, 1.372, 16.768], [3.171, 2.341, 20.726], [9.705, 0.791, 16.783], [4.927, 0.932, 21.212], [10.176, 8.845, 22.3], [1.424, 0.929, 21.199], [10.165, 2.345, 20.72], [2.003, 7.094, 15.735], [9.786, 3.987, 16.515], [7.336, 5.53, 16.957], [8.425, 2.303, 22.683], [4.927, 6.18, 21.21], [3.721, 9.576, 14.981], [3.178, 8.843, 22.304], [6.687, 7.596, 20.725], [3.18, 7.589, 20.721], [3.178, 10.314, 20.913], [4.92, 4.741, 22.742], [7.001, 2.809, 15.594], [5.422, 6.314, 18.959], [1.426, 7.548, 22.669], [7.835, 3.082, 18.341], [0.454, 2.267, 16.372], [3.816, 7.621, 15.239], [8.436, 7.552, 22.682], [6.676, 5.069, 20.928], [4.642, 1.327, 18.725], [8.424, 0.936, 21.205], [1.426, 6.175, 21.203], [3.911, 4.897, 13.123], [4.919, 2.298, 22.688], [0.84, 2.312, 14.436], [4.932, 7.549, 22.68], [8.426, 4.746, 22.739], [10.175, 5.062, 20.918], [5.362, 3.775, 17.566], [6.682, 8.846, 22.31], [10.172, 3.592, 22.31], [1.427, 9.989, 22.724], [2.669, 6.4, 11.603], [7.479, 5.182, 12.4], [3.556, 8.418, 17.388], [9.532, 8.045, 13.736], [6.684, 1.561, 17.783], [9.087, 7.669, 14.935], [8.932, 8.983, 12.908], [0.089, 7.341, 13.109], [10.394, 6.0, 12.991], [6.961, 9.868, 11.44], [5.492, 4.862, 11.936], [8.087, 8.454, 17.784]]}, "structure_after_r2SCAN": {"cell_angstrom": [10.5, 10.5, 28.0], "elements": "Si O Si O O O O O O Si O O O O Si Si O Si O Si O O O O Si O Si Si O O Si O O Si Si Si O O O Si O Si O O O Si Si Si Si O O O O O O O O O O O Si Si O O Si O O Si O O O O O O O Hf Hf O O Hf O O O Hf O O Hf O Hf O O Hf O Hf O O Hf Hf O O Hf O O Hf O O O O Hf Hf Hf O O O O O Hf O Hf O O O O O O O O Hf Hf O O O Hf Hf Hf O O O O O O Hf Hf O O Pa O B Pa O O O B O O O", "tags": "000101000011010100011110011110011111011001010010000110010001110111100011112121111121212121212111112212112121222211122122222112111221221212221222111111111111", "positions_angstrom": [[9.522, 5.212, 6.48], [1.116, 10.161, 7.691], [8.882, 2.516, 6.474], [4.446, 0.235, 11.689], [2.77, 6.05, 5.648], [8.075, 3.22, 12.43], [8.828, 3.955, 5.697], [6.67, 3.954, 9.046], [2.35, 8.626, 5.766], [1.227, 9.735, 6.101], [0.326, 5.382, 11.865], [7.011, 7.332, 12.278], [7.623, 1.512, 6.206], [4.404, 8.067, 10.308], [9.323, 7.994, 6.42], [3.397, 4.493, 9.186], [2.025, 3.406, 5.386], [4.542, 7.228, 8.931], [2.175, 1.933, 7.436], [2.866, 0.187, 11.42], [8.655, 1.44, 10.481], [0.181, 1.432, 9.042], [2.066, 1.128, 12.425], [5.944, 7.46, 8.112], [6.15, 8.318, 6.732], [2.474, 9.127, 11.661], [7.815, 8.611, 11.705], [9.889, 8.087, 9.526], [2.614, 0.588, 9.834], [8.635, 5.38, 7.848], [1.447, 2.0, 5.979], [4.198, 7.486, 13.071], [6.114, 1.999, 10.894], [5.781, 2.182, 14.602], [9.13, 2.769, 11.298], [1.324, 2.499, 12.902], [1.71, 0.561, 5.258], [4.188, 3.141, 9.569], [5.046, 1.337, 15.765], [3.375, 7.465, 6.216], [9.518, 6.581, 5.638], [5.972, 0.698, 11.867], [7.717, 8.217, 6.312], [4.433, 5.699, 9.416], [3.365, 7.484, 7.842], [2.111, 4.739, 6.362], [1.344, 5.938, 10.764], [8.258, 4.146, 8.823], [6.875, 0.624, 7.373], [3.033, 4.495, 7.657], [9.944, 7.774, 7.926], [6.24, 1.197, 13.384], [2.382, 3.722, 12.726], [5.924, 9.937, 6.825], [8.842, 2.826, 8.071], [10.024, 9.666, 9.834], [4.935, 7.755, 5.761], [0.576, 4.932, 6.86], [10.242, 9.147, 5.732], [0.643, 7.161, 9.993], [9.326, 0.533, 9.304], [5.734, 2.657, 9.486], [5.98, 1.523, 8.365], [8.52, 7.8, 10.388], [3.512, 7.888, 11.686], [8.959, 4.135, 10.286], [7.022, 5.409, 14.334], [1.67, 0.915, 8.588], [10.326, 1.927, 6.102], [8.086, 10.448, 8.218], [0.121, 2.64, 11.81], [1.954, 4.709, 9.91], [4.911, 3.472, 14.098], [3.903, 5.601, 14.901], [1.227, 5.2, 22.579], [1.474, 7.639, 17.399], [8.233, 6.645, 21.049], [9.442, 5.396, 13.683], [10.104, 6.589, 17.042], [10.18, 5.134, 18.418], [1.205, 3.788, 17.83], [0.643, 9.313, 17.728], [6.476, 2.81, 20.573], [9.467, 10.148, 18.282], [1.221, 2.757, 22.516], [8.343, 5.918, 19.045], [2.976, 4.053, 22.155], [1.22, 6.312, 18.925], [6.477, 4.06, 22.159], [5.467, 7.318, 16.058], [4.73, 10.451, 22.576], [5.619, 4.939, 15.769], [9.974, 8.052, 20.558], [6.163, 8.177, 17.764], [8.021, 0.956, 18.947], [5.546, 10.046, 17.497], [8.835, 5.892, 15.658], [3.693, 10.518, 16.583], [6.48, 10.78, 20.762], [8.233, 10.457, 22.573], [2.669, 2.554, 18.488], [2.98, 5.524, 20.764], [1.283, 1.369, 18.995], [6.593, 5.01, 18.726], [9.977, 10.779, 20.752], [2.367, 1.613, 16.668], [2.975, 2.802, 20.568], [9.642, 1.041, 16.833], [4.731, 1.394, 21.053], [9.98, 9.306, 22.142], [1.228, 1.391, 21.041], [9.969, 2.806, 20.562], [1.854, 7.189, 15.516], [9.655, 4.164, 16.424], [7.187, 5.732, 16.855], [8.229, 2.764, 22.525], [4.731, 6.642, 21.052], [3.596, 9.736, 14.836], [2.982, 9.305, 22.146], [6.491, 8.058, 20.567], [2.984, 8.051, 20.563], [2.982, 10.776, 20.755], [4.724, 5.203, 22.584], [6.857, 2.941, 15.567], [5.301, 6.617, 18.807], [1.23, 8.009, 22.511], [7.666, 3.358, 18.201], [0.362, 2.475, 16.342], [3.693, 7.774, 15.152], [8.24, 8.014, 22.524], [6.48, 5.53, 20.77], [4.555, 1.64, 18.728], [8.228, 1.398, 21.047], [1.23, 6.637, 21.045], [3.854, 4.949, 13.063], [4.723, 2.76, 22.529], [0.739, 2.433, 14.39], [4.736, 8.01, 22.522], [8.23, 5.208, 22.58], [9.979, 5.524, 20.759], [5.173, 4.003, 17.498], [6.486, 9.307, 22.152], [9.976, 4.054, 22.151], [1.231, 10.451, 22.566], [2.674, 6.454, 11.555], [7.435, 5.256, 12.35], [3.323, 8.562, 17.172], [9.475, 8.139, 13.651], [6.516, 1.806, 17.711], [8.982, 7.767, 14.821], [8.905, 9.086, 12.805], [0.029, 7.422, 13.025], [10.336, 6.087, 12.926], [6.899, 9.925, 11.397], [5.471, 4.927, 11.896], [8.054, 8.843, 17.819]]}, "run_times": ["melt and quench of 2 cells with the learned potential PET-MAD, 64 runs (156 atoms): 2,902 to 4,770 s each on 4 vCPUs (AMD EPYC).", "r²SCAN relaxation, 127 runs (156 atoms): 248 to 3,036 s each on 16 vCPUs (AMD EPYC, Intel Xeon).", "HSE06 single point, 4 runs (156 atoms): 382 to 562 s each on 16 vCPUs (AMD EPYC)."]}